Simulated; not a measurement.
{"formula": "YPS", "space_group": "Pnma", "property": "Seebeck coefficient against doping and temperature", "of": {"carriers": "electrons"}, "method": {"name": "Boltzmann equation at a constant relaxation time, on r²SCAN's bands with spin–orbit coupling", "program": "The DFT code and BoltzTraP2 26.3.1", "known_error": "In our tests on 18 doped crystals with gaps under 1 eV in r²SCAN, it missed 76 measured coefficients by 24 μV/K in the median, and nine in ten by under 100. Our checks add no k-points between the lines that a note describes, so a value can occasionally be off by several times what they show, above all where many bands cross near an edge, as in a supercell."}, "notes": ["The undoped values hang on the gap, and the coefficient above all on the assumption that electrons and holes have the same relaxation time. At 300 K they hold only for a perfect crystal, since a real one's defects can outnumber so few carriers.", "Each mass is that of one parabolic band with as many electrons and the same conductivity or Seebeck coefficient. Those are of the electrons alone, and count the undoped crystal's own among them.", "While one sign of carrier conducts, the coefficient depends on how the relaxation time changes with energy, and not on its length. The second set of values has scattering in proportion to the density of states, which in doped crystals missed measurements by more, nearly always falling short, and sometimes had the wrong sign.", "Doping only moves the Fermi level in the static crystal's bands, which is crude at 10²¹ per cm³. Phonon drag and polarons are left out, and whether the crystal can be so doped or so heated isn't calculated."], "caution": "Some of these results are doubtful; see the notes after them.", "values": {"net_doping_per_cm3": [1e+18, 1e+19, 1e+20, 1e+21], "seebeck_coefficient_microvolt_per_K": {"300 K": [-474, -276, -91, -20], "600 K": [-418, -340, -151, -45], "900 K": [-264, -298, -193, -72]}, "seebeck_coefficient_with_scattering_by_density_of_states_microvolt_per_K": {"300 K": [-463, -266, -82, -11], "600 K": [-471, -325, -131, -13], "900 K": [-346, -317, -164, -18]}, "seebeck_coefficient_by_axis_microvolt_per_K": {"a": {"300 K": [-476, -278, -92, -16], "600 K": [-464, -342, -151, -33], "900 K": [-333, -326, -190, -50]}, "b": {"300 K": [-469, -271, -85, -31], "600 K": [-319, -332, -147, -86], "900 K": [-116, -224, -198, -132]}, "c": {"300 K": [-414, -220, -102, null], "600 K": [488, -325, -313, null], "900 K": [335, null, -326, null]}}, "conductivity_over_relaxation_time_1e18_per_ohm_m_s": {"300 K": [0.088, 0.88, 8.4, 69], "600 K": [0.14, 0.84, 8.1, 69], "900 K": [0.88, 1.3, 7.9, 68]}, "conductivity_over_relaxation_time_by_axis_1e18_per_ohm_m_s": {"a": {"300 K": [0.21, 2.1, 21, 160], "600 K": [0.33, 2.1, 20, 150], "900 K": [2.0, 3.1, 19, 150]}, "b": {"300 K": [0.049, 0.49, 4.4, 41], "600 K": [0.081, 0.45, 4.2, 44], "900 K": [0.56, 0.74, 4.1, 50]}, "c": {"300 K": [0.001, 0.0091, 0.05, null], "600 K": [0.0082, 0.011, 0.11, null], "900 K": [0.093, 0.074, 0.24, null]}}, "undoped_seebeck_coefficient_microvolt_per_K": {"300 K": -553, "600 K": -337, "900 K": -256}, "undoped_seebeck_coefficient_with_scattering_by_density_of_states_microvolt_per_K": {"300 K": -850, "600 K": -490, "900 K": -348}, "undoped_seebeck_coefficient_by_axis_microvolt_per_K": {"a": {"300 K": -760, "600 K": -444, "900 K": -331}, "b": {"300 K": -286, "600 K": -147, "900 K": -98}, "c": {"300 K": 1004, "600 K": 588, "900 K": 348}}, "undoped_conductivity_over_relaxation_time_1e18_per_ohm_m_s": {"300 K": 0.00024, "600 K": 0.095, "900 K": 0.85}, "undoped_conductivity_over_relaxation_time_by_axis_1e18_per_ohm_m_s": {"a": {"300 K": 0.00052, "600 K": 0.21, "900 K": 1.9}, "b": {"300 K": 0.00016, "600 K": 0.061, "900 K": 0.55}, "c": {"300 K": 4.2e-05, "600 K": 0.012, "900 K": 0.096}}, "undoped_carriers_of_each_sign_per_cm3": {"300 K": 2100000000000000.0, "600 K": 9.4e+17, "900 K": 9e+18}, "fermi_level_above_the_conduction_band_bottom_eV": {"300 K": [-0.09, -0.02, 0.08, 0.49], "600 K": [-0.19, -0.09, 0.06, 0.48], "900 K": [-0.18, -0.14, 0.03, 0.46]}, "conductivity_mass_in_electron_masses": {"300 K": [0.32, 0.32, 0.34, 0.41], "600 K": [0.34, 0.34, 0.35, 0.41], "900 K": [0.35, 0.35, 0.36, 0.41]}, "seebeck_mass_in_electron_masses": {"300 K": [0.86, 0.84, 0.69, 0.65], "600 K": [0.72, 0.72, 0.66, 0.76], "900 K": [0.68, 0.67, 0.66, 0.82]}, "highest_power_factor_over_relaxation_time_1e10_W_per_m_K2_s": {"300 K": 8.9, "600 K": 18, "900 K": 35}, "doping_at_that_power_factor_per_cm3": {"300 K": 4e+19, "600 K": 9e+19, "900 K": 1e+21}, "seebeck_coefficient_at_that_power_factor_microvolt_per_K": {"300 K": -167, "600 K": -163, "900 K": -72}, "with_a_coefficient_of_at_least_100_microvolt_per_K": {"highest_power_factor_over_relaxation_time_1e10_W_per_m_K2_s": {"900 K": 31}, "doping_at_that_power_factor_per_cm3": {"900 K": 2e+20}, "seebeck_coefficient_at_that_power_factor_microvolt_per_K": {"900 K": -145}}, "gap_of_these_bands_eV": 0.52}, "structure": {"cell": {"a": 5.378, "b": 5.335, "c": 16.744}, "sites": [["Y", "4c", 0.0124, 0.25, 0.147], ["Y", "4c", 0.4855, 0.25, 0.8619], ["P", "8d", 0.2043, 0.5386, 0.9972], ["S", "4c", 0.0089, 0.25, 0.3162], ["S", "4c", 0.4867, 0.25, 0.6888]], "relaxed_in": "r²SCAN", "starting_structure": "a calculated one from the Materials Project"}, "ground_state": {"method": "r²SCAN", "program": "dft", "energy_above_hull_meV_per_atom": 0, "magnetic_order": "none"}, "notes_on_the_results": {"notes": ["The undoped crystal's own electrons and holes change the coefficient by 10 μV/K or more up to 10¹⁸ per cm³ at 600 K and up to 10¹⁹ at 900 K, and the second set's often at heavier doping and lower temperature too. Those values hang on the gap, and on giving electrons and holes the same relaxation time. r²SCAN usually makes a gap too narrow. HSE06 gives these bands a gap of 0.89 eV.", "The bands have a gap of 0.52 eV, against a gap of 0.52 eV without spin–orbit coupling.", "The sums count the calculated bands' states within 1.2 eV of the band edges, with BoltzTraP2's limit on the Fermi function's argument (fd._FD_XMAX) set to 60. For the second set, our script finds the mean squared velocity at each energy in bins of 0.005 meV, on up to eight randomly shifted k-meshes.", "BoltzTraP2 interpolated the bands from 857 k-points that symmetry leaves distinct, and misses further points near the edges by about 1 meV. The crystal's lattice planes lie up to 16.7 Å apart, so each k-point near a band edge was put on a line of 16 across the zone, at right angles to those planes. As a check, the sums were repeated with lines of half as many, and with a Fourier series that is smoother from one line to the next, each time with other random shifts. That changes the given tables of Seebeck coefficients and conductivities by 5% or less, with a coefficient's size taken as at least 86 μV/K and at most 500. Any that it changes by over 5%, or doesn't give, is null, as is an axis's coefficient wherever its conductivity is. So is any mass or power factor that rests on one, or itself changes by over 10%, or whose best doping isn't settled.", "The values without an axis are for grains of all orientations side by side. It can conduct under 5% as well along c as it does at best, so the coefficient there is of little use, and a few carriers of the other sign can set it.", "The highest power factor is sought among the dopings of 10¹⁷ to 10²¹ per cm³ that give the coefficient the carriers' own sign, and leave the Fermi level within 0.5 eV of the gap. At 900 K it is still rising at one of those limits. At 900 K its coefficient is under 100 μV/K in size, so the carriers' own conduction of heat would leave a poor thermoelectric.", "The remaining notes are on the crystal's structure and ground state.", "At its size, the gap in r²SCAN is typically 20 to 40% too narrow, by our tests, and can be under half the real one."]}, "run_times": {"this_property": ["r²SCAN+SOC single point with band energies, 7 runs (24 atoms, 36 k-points): from 42 s (bands at 27 k-points) to 5.1 min (bands at 181 k-points) on 16 vCPUs, summing to 21 min.", "BoltzTraP2, band interpolation and Boltzmann transport, 3 runs (24 atoms, 11 bands): from 20 s (518 irreducible k-points) to 25 s (857 irreducible k-points) on 4 vCPUs (AMD EPYC), summing to 69 s.", "Together these used 5.6 vCPU-hours."]}}